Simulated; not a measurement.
{"title": "Diffusion of In through HfN, by Hf vacancies", "series": ["Guests in HfN, on the Hf site", "In in conducting nitrides, on a metal's site"], "method": "Plane-wave PAW DFT in our DFT code, in a neutral periodic cell of the ideal crystal, of fixed size, at 0 K, with no zero-point energy or spin–orbit coupling. The learned potential PET-OMat-S 1.0 proposed starting structures, and gives none of the values. r²SCAN relaxed them with quicker settings: a 2×2×2 k-mesh, a smearing of 0.2 eV, coarser grids, larger cores for a host's late metals, and plane waves that fade out around 390 eV. r²SCAN's energies are single points at those structures, on a 6×6×6 mesh (interpolated from a coarser one) with that cutoff at 510 eV and a search for lower electronic and magnetic states, and are extrapolated from a smearing of 0.1 eV to none. PBEsol, RPBE and optB86b-vdW gave single points on the coarse mesh, with spin only where r²SCAN has moments and with those structures stretched to each one's own lattice, and take r²SCAN's correction for the mesh.", "search": "The potential found 5 forms and tried 32 paths between them. r²SCAN then made 6 relaxations, screened the saddles that could matter by single points, and made 7 climbing-image elastic bands, from bent starts. No saddle's vibrations were calculated. The search allows one vacancy, within 5.8 Å of the guest, and at most one host atom on a wrong site, so it leaves out clusters of vacancies. This is diffusion through the perfect lattice, while in a real film grain boundaries are often much faster.", "definitions": "The migration barrier is the highest saddle of the lowest path found on which the guest can travel without end, over the defect's lowest form. The pair has to travel as a whole, so the vacancy must also get round the guest, or leave it and come back. A binding energy is positive where the two attract. The activation energies are the highest saddle over the lone guest on its site, with and without the cost of making the vacancy, and hold at low temperature while few guests are paired. But where a vacancy costs less than the binding energy, most guests on these sites are paired in equilibrium, so the one with equilibrium vacancies counts from the pair, and equals the migration barrier. Clusters aren't allowed for. A guest that prefers another sort of site has to pay that difference too. A removed host atom goes to a reservoir at either of two limits. Each is where the host meets that pure element (hexagonal close-packed Hf; N₂ gas) or, if that comes first, where the other element's vacancies cost nothing. Each method has its own limits, which are named as in r²SCAN. These are outer bounds, which ignore antisites, the host's other compounds and any that the guest would form. A relaxation volume is by how much the defect would swell a free crystal, and directions are on the conventional cell's three axes.", "known_errors": "Against measurements, the main method's activation energies with equilibrium vacancies, taken at a pure element's chemical potential or midway between the two and not at these records' narrower limits, were 51% off on average (2.25 eV, and at worst 101% too high, for Mo in MoSi₂) for 10 cases in TiC, ZrC, NbC, NiAl, MoSi₂, TiSi₂, CoSi₂ and TiN, and 9 were too high. That misses our mark for the values. The other functionals erred alike. The cell's size and the search's limits explain a part. The rest, which wasn't tested, is probably that real samples are off stoichiometry, and diffuse by clusters of defects or along boundaries. So diffusion in a real film may be many decades faster. The barrier wasn't checked apart from the other terms. In tests, a final mesh 1.6 times as dense moved 9 barriers by 0.01 eV on average (0.4% of their size, and 0.03 eV at most), and 21 vacancies' formation energies by 0.03 eV on average (1.4% of their size, and 0.13 eV at most). Cells of twice the size moved 14 barriers by 0.09 eV on average (3.0% of their size, and 0.39 eV at most), and 12 vacancies' formation energies by 0.07 eV on average (2.3% of their size, and 0.29 eV at most). VASP in our DFT code's place moved 7 barriers by 0.01 eV on average (0.3% of their size, and 0.02 eV at most), and 4 vacancies' formation energies by 0.01 eV on average (0.3% of their size, and 0.02 eV at most). The search can miss a lower path or form. Of 53 routes that a test searched again, twice as hard and with other potentials, 4 ended with a saddle or a resting form over 0.1 eV lower, and 2 with one that much higher, by up to 23% of the barrier. Binding energies are less sure in proportion. The denser mesh moved 7 of them by 0.03 eV on average (9% of their size, and 0.06 eV at most), and the larger cells moved 10 by 0.04 eV (10%, and 0.14 eV at most).", "host": {"name": "HfN", "structure": "rock salt", "space_group": "Fm-3m (225)", "r²SCAN lattice constants, Å": [4.526, 4.526, 4.526], "r²SCAN bulk modulus, GPa": 282, "supercell": "128 sites, at least 12.8 Å from their images", "formation energy, eV per atom": {"r²SCAN": -1.88, "PBEsol": -1.88, "RPBE": -1.46, "optB86b-vdW": -1.88}, "r²SCAN mean Bader charges, e": {"Hf": 2.02, "N": -2.02}, "r²SCAN chemical potentials, in eV from the pure elements'": {"Hf-rich (where N vacancies cost nothing)": {"Hf": -0.43, "N": -3.33}, "N-rich (where Hf vacancies cost nothing)": {"Hf": -1.31, "N": -2.44}}}, "values": {"migration barrier, eV": {"r²SCAN": 4.66, "PBEsol": 4.71, "RPBE": 4.23, "optB86b-vdW": 4.59}, "vacancy's formation energy, eV": {"against pure Hf": {"r²SCAN": 1.31, "PBEsol": 2.24, "RPBE": 1.14, "optB86b-vdW": 1.97}, "Hf-rich (where N vacancies cost nothing)": {"r²SCAN": 0.89, "PBEsol": 1.9, "RPBE": 0.77, "optB86b-vdW": 1.66}, "N-rich (where Hf vacancies cost nothing)": {"r²SCAN": 0.0, "PBEsol": 0.0, "RPBE": 0.0, "optB86b-vdW": 0.0}}, "activation energy with equilibrium vacancies, eV": {"Hf-rich (where N vacancies cost nothing)": {"r²SCAN": 5.4, "PBEsol": 6.45, "RPBE": 4.86, "optB86b-vdW": 6.1}, "N-rich (where Hf vacancies cost nothing)": {"r²SCAN": 4.66, "PBEsol": 4.71, "RPBE": 4.23, "optB86b-vdW": 4.59}}, "binding energy of the lowest pair, eV": {"r²SCAN": 0.15, "PBEsol": 0.16, "RPBE": 0.14, "optB86b-vdW": 0.15}, "activation energy at a fixed concentration of vacancies, eV": {"r²SCAN": 4.52, "PBEsol": 4.55, "RPBE": 4.09, "optB86b-vdW": 4.44}, "r²SCAN binding energy of a pair 5.54 Å apart, partly with the quicker settings, eV": 0.0, "the path's highest hop that moves the guest": {"in which": "the guest moves 2.85 Å", "its top over the lowest pair, eV": {"r²SCAN": 1.76, "PBEsol": 1.71, "RPBE": 1.48, "optB86b-vdW": 1.66}}, "directions": "That barrier is for travel in all three dimensions.", "agreement": "r²SCAN, PBEsol, RPBE and optB86b-vdW put the migration barrier from 4.23 to 4.71 eV, a spread of 10% of r²SCAN's value."}, "rates": {"about": "Each is log₁₀ of a rate in s⁻¹, as ν exp(−E/kT) with that functional's energy. ν is 3.7 THz, the frequency in a sine-shaped well of the limiting hop's r²SCAN height, length and mass. That leaves out the entropy and the number of equivalent hops, which can add two or more decades, and an error of 0.1 eV is 0.75 decades at 400 °C.", "one pair's passages over the highest saddle": {"100 °C": {"r²SCAN": -50.4, "PBEsol": -51.0, "RPBE": -44.6, "optB86b-vdW": -49.4}, "400 °C": {"r²SCAN": -22.3, "PBEsol": -22.7, "RPBE": -19.1, "optB86b-vdW": -21.8}, "800 °C": {"r²SCAN": -9.3, "PBEsol": -9.5, "RPBE": -7.3, "optB86b-vdW": -9.0}}}, "the lowest form, in r²SCAN": {"form": "The guest is on a site of Hf, 0.0 Å from its centre. Empty site: Hf (4.5 Å from the guest).", "guest's nearest atoms' distances, Å": {"N": [2.2, 2.26, 2.29, 2.29, 2.29, 2.29]}, "guest's Bader charge, e": 1.65, "guest's Bader volume, Å³": 11.2, "guest's moment, μB": 0.0, "relaxation volume, Å³": -0.5, "atoms around the guest (x y z from it, Å)": "N 2.20 0.00 0.00; N -2.26 0.00 0.00; N 0.00 -2.29 0.00; N 0.00 0.00 -2.29; N 0.00 0.00 2.29; N 0.00 2.29 0.00; Hf 0.00 -2.27 2.27; Hf 0.00 2.27 -2.27; Hf 0.00 -2.28 -2.28; Hf 2.33 0.00 -2.22; Hf 2.33 -2.22 0.00; Hf 0.00 2.28 2.28; Hf 2.33 2.23 0.00; Hf 2.33 0.00 2.23; Hf -2.27 0.00 2.29; Hf -2.27 2.29 0.00; Hf -2.28 -2.29 0.00; Hf -2.28 0.00 -2.29"}, "the highest saddle, in r²SCAN": {"on a hop in which": "an atom of Hf moves 3.04 Å", "that atom's nearest atoms' distances, Å": {"N": [2.0, 2.0, 2.24, 2.27]}, "guest's nearest atoms' distances, Å": {"N": [2.2, 2.28, 2.29, 2.29, 2.36, 2.38]}, "guest's Bader charge, e": 1.63, "guest's Bader volume, Å³": 11.7, "guest's moment, μB": 0.0, "relaxation volume, Å³": 7.5, "atoms around the guest (x y z from it, Å)": "N 2.19 0.01 -0.24; N -0.02 0.09 2.28; N -0.10 -2.28 -0.13; N -0.11 2.28 -0.18; N -2.35 0.00 -0.13; N -0.12 -0.02 -2.38; Hf 2.17 -2.25 -0.08; Hf -0.07 -2.28 2.16; Hf 2.19 2.27 -0.21; Hf -0.27 2.43 2.02; Hf -2.36 -0.01 2.15; Hf 2.15 -0.01 -2.45; Hf -2.38 -2.28 -0.13; Hf -0.12 2.26 -2.41; Hf -2.40 2.28 -0.14; Hf -0.10 -2.29 -2.41; Hf -2.38 0.00 -2.39"}, "path": {"about": "Energies here are r²SCAN's with the quicker settings, over form A, which is the lowest with the final ones. These hops can be repeated without end, and each round advances the guest by 1.6 Å along [1 1 0] on average.", "forms": {"A": {"energy, eV": 0.0, "form": "The guest is on a site of Hf, 0.0 Å from its centre. Empty site: Hf (4.5 Å from the guest)."}, "B": {"energy, eV": 0.09, "form": "The guest is on a site of Hf, 0.17 Å from its centre. Empty site: Hf (3.0 Å from the guest)."}, "C": {"energy, eV": 0.14, "form": "The guest is on a site of Hf, 0.01 Å from its centre. Empty site: Hf (5.5 Å from the guest)."}}, "hops": [{"from": "B", "to": "C", "in which": "an atom of Hf moves 3.04 Å", "top, eV": 4.79}, {"from": "C", "to": "B", "in which": "an atom of Hf moves 3.04 Å", "top, eV": 4.79}, {"from": "B", "to": "B", "in which": "the guest moves 2.85 Å", "top, eV": 1.77}]}, "run_times": ["r²SCAN relaxation of the perfect supercell, in our DFT code (128 atoms): 129 s on 16 vCPUs (AMD EPYC).", "r²SCAN single points at the full cutoff, on the fine mesh with a search for lower electronic states, and on the coarse mesh, in our DFT code (128 atoms): 49 s on one H100.", "single points in PBEsol, RPBE, optB86b-vdW, in our DFT code, 4 runs (127 to 128 atoms): 206 to 2,722 s each on 8 vCPUs (AMD EPYC, AMD EPYC 9755, Intel Xeon).", "relaxations of a reference crystal or molecule in each functional, in our DFT code, 8 runs (2 atoms): 8 to 22 s each on 8 vCPUs (AMD EPYC).", "a search for forms and paths with the learned potential PET-OMat-S 1.0, which only proposes structures (127 atoms): 519 s on 8 vCPUs (AMD EPYC).", "a stretch of the search for the lowest path, which is many r²SCAN relaxations and elastic bands, in our DFT code, 3 runs (127 atoms): 1,324 to 3,735 s each on 16 vCPUs (AMD EPYC, Intel Xeon).", "r²SCAN single points at the full cutoff, on the fine mesh with a search for lower electronic states, and on the coarse mesh, in our DFT code, 7 runs (127 to 128 atoms): 628 to 982 s each on 32 vCPUs (AMD EPYC, Intel Xeon).", "a search for single sites' forms with the learned potential PET-OMat-S 1.0, which only proposes structures, 2 runs (127 to 128 atoms): 49 to 274 s each on 4 vCPUs (Intel Xeon).", "r²SCAN relaxations of one site, in our DFT code, 2 runs (127 to 128 atoms): 121 to 164 s each on 8 vCPUs (AMD EPYC)."]}